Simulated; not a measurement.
{"material": "amorphous SiO₂/largely crystalline HfO₂ with an oxide layer of 50% Ag and 50% Sn", "family": "dipole layers between amorphous silica and largely crystalline hafnia", "design": {"dopant": "Ag", "codopant": "Sn", "share": 50}, "added_cations_1e14_per_cm2": {"Ag": 3.63, "Sn": 3.63}, "method": "Learned potentials made this structure. NEP89 quenched the two films, and PET-MAD relaxed them, and then, with every mass set to 25 u, melted the middle of the stack at 5000 K, held it at 3200 K for 4.5 ps, cooled it to 1400 K in 9 ps and then to 100 K, and relaxed it. r²SCAN at 500 eV (PAW, Γ point, dipole correction) then relaxed it for up to 12 steps, towards 0.12 eV/Å. Atoms tagged 0 stayed where the potentials put them, and those tagged 2 moved as one body. The undoped stacks' and crystalline oxides' values were calculated beforehand in the DFT code, with the same PAW files. A threshold shift is the vacuum step of a blank, which is the same stack with a layer of HfO₂, less this stack's.", "check_against_measurements": "This method missed its check: for six elements, differences between mean shifts were 0.32 V off, where 0.25 was allowed and predicting no change gives 0.44. That supports a large change's direction, and not its size. The other quantities are unchecked. No measured shift was compared for Ag. No measured shift was compared for Sn.", "limits": "There is no silicon channel, gate metal or fixed charge, and the layer was put at the interface by hand. The potentials have no explicit long-range electrostatics. PET-MAD's energies favour large dipoles more than r²SCAN's do, so it probably exaggerates differences between layers. The slab's free faces can set its gap. The melt's height is fixed by an assumed volume for each oxide, which the added thickness mostly repeats.", "note": "This is one small glass. Its step scatters from glass to glass by 0.6 to 1.2 V, depending on the layer, so only the mean of many is a prediction. A state's shares are as the DFT code divides it among the atoms, and another division would give other shares.", "zero_of_the_shifts": "The blank only adds HfO₂ to HfO₂, which should shift nothing, yet its vacuum step lies 0.26 ± 0.05 V from that of the stack with no layer, for an unknown cause. So the zero of these shifts is unsure by about that much, and those from the blank were mostly more negative than the measured ones.", "threshold_shift_of_all_cells_V": {"mean": -0.548, "standard_error": 0.089, "cells": 108, "mean_from_the_stack_with_no_layer": -0.274}, "r2SCAN": {"vacuum_step_hafnia_less_silica_eV": -1.864, "slab_gap_eV": 1.668, "highest_filled_state_shares": {"O": 0.34, "Si": 0.02, "Hf": 0.0, "Sn": 0.0, "Ag": 0.63}, "lowest_empty_state_shares": {"O": 0.53, "Si": 0.03, "Hf": 0.06, "Sn": 0.19, "Ag": 0.19}, "threshold_shift_V": 0.81, "largest_force_left_eV_per_angstrom": 0.072, "dopants": {"Ag": {"effective_coordination_number": 3.74, "oxygen_bond_angstrom": 2.389, "share_of_its_oxygens_on_Si": 0.53, "share_of_its_oxygens_on_Hf": 0.47}, "Sn": {"effective_coordination_number": 4.62, "oxygen_bond_angstrom": 2.0, "share_of_its_oxygens_on_Si": 0.56, "share_of_its_oxygens_on_Hf": 0.44}}, "Si_O_Si_bridges": 40, "oxygens_on_one_Si": 15, "O_O_bonds": 0}, "structure_from_the_learned_potentials": {"cell_angstrom": [10.5, 10.5, 29.0], "elements": "O Si O O O Si Si Si Si O O Si O O Si O O Si O O O Si O O O O O Si Si Si O O O O O Si O Si O Si O O O Si Si O O O Si Si O O Si O Si O O O O O O Si O O Si O O O O O O Si Hf O O Hf O Hf O Hf O O Hf O Hf O O O O O Hf Hf Hf O O Hf O O O Hf O Hf O Hf O O O O Hf Hf Hf Hf O Hf O O O Hf O O O O O Hf O Hf O O O O Hf O O O O Hf O O O O O Hf O O O O O O O O O Sn Ag Ag Sn O O O Sn Ag Ag Sn", "tags": "000101101000011110101101111000110100010111000001100111101000011001010111222211211122221111112221221122221111221112222112212122111112211121222211111111111111111111", "positions_angstrom": [[9.705, 2.914, 5.288], [5.353, 4.503, 6.698], [2.316, 9.972, 5.812], [7.801, 2.934, 12.655], [0.91, 6.389, 7.628], [9.746, 6.75, 11.743], [6.695, 9.951, 10.932], [0.956, 6.766, 6.029], [2.674, 8.921, 13.906], [6.154, 0.969, 7.894], [7.594, 1.298, 5.726], [10.492, 2.656, 8.438], [0.578, 3.699, 7.342], [7.527, 8.732, 10.223], [6.722, 2.323, 11.6], [0.202, 5.401, 11.655], [1.863, 7.344, 10.022], [9.18, 1.547, 6.064], [5.389, 10.007, 9.973], [6.654, 5.392, 6.319], [8.055, 2.014, 15.228], [1.572, 8.531, 11.046], [1.204, 1.643, 8.816], [9.304, 10.275, 16.063], [7.489, 0.93, 17.63], [3.664, 10.238, 14.027], [8.903, 6.905, 13.091], [7.882, 5.614, 7.324], [3.874, 9.891, 6.349], [2.011, 6.292, 8.814], [1.829, 9.957, 10.322], [6.362, 6.224, 9.973], [5.508, 2.968, 6.181], [3.34, 7.611, 14.618], [10.183, 0.298, 5.714], [0.75, 9.684, 6.278], [4.953, 0.424, 5.646], [7.644, 7.223, 9.624], [9.308, 1.839, 7.663], [2.924, 6.076, 15.005], [2.54, 8.542, 12.338], [6.29, 3.506, 10.556], [0.666, 5.363, 5.206], [6.073, 1.426, 6.328], [3.725, 6.947, 6.511], [9.153, 5.271, 6.48], [5.13, 4.514, 8.319], [1.911, 4.865, 9.575], [0.833, 4.27, 10.641], [10.303, 4.247, 6.021], [4.221, 5.457, 6.054], [10.174, 3.478, 9.8], [2.127, 0.37, 9.03], [1.791, 2.201, 14.681], [6.324, 4.668, 9.435], [3.804, 10.355, 7.913], [6.377, 9.636, 12.497], [2.442, 7.147, 5.575], [4.506, 8.368, 6.274], [0.769, 9.697, 7.911], [0.193, 8.203, 5.812], [7.904, 0.608, 16.079], [6.652, 10.274, 15.381], [7.91, 7.113, 7.975], [4.909, 0.551, 8.863], [4.251, 5.155, 14.773], [7.689, 4.542, 8.546], [3.581, 1.308, 9.52], [3.37, 6.848, 8.107], [0.078, 8.173, 11.597], [8.916, 6.574, 10.359], [8.825, 2.24, 13.73], [0.949, 6.535, 23.356], [0.941, 2.533, 21.788], [0.949, 5.058, 21.972], [4.447, 1.281, 23.368], [9.715, 1.264, 19.632], [3.044, 1.586, 16.038], [2.699, 5.384, 23.788], [0.971, 2.204, 19.582], [4.851, 2.016, 15.205], [9.487, 0.907, 13.273], [6.196, 3.944, 22.262], [6.199, 0.133, 23.794], [0.945, 1.278, 23.368], [7.945, 10.311, 21.974], [1.318, 1.097, 17.621], [2.673, 8.928, 20.142], [2.687, 1.139, 19.87], [3.178, 3.432, 16.908], [6.441, 4.983, 18.539], [4.493, 2.389, 19.563], [7.947, 6.534, 23.359], [4.444, 7.782, 21.78], [0.947, 10.313, 21.966], [9.67, 4.733, 18.515], [2.696, 2.575, 23.742], [7.942, 2.534, 21.782], [1.748, 5.485, 14.041], [7.808, 7.81, 19.61], [6.2, 7.824, 23.736], [7.946, 1.282, 23.366], [4.448, 10.309, 21.979], [2.697, 3.942, 22.266], [6.231, 6.479, 19.956], [4.354, 0.931, 17.959], [2.801, 3.676, 19.902], [0.562, 6.16, 18.548], [6.197, 9.196, 22.264], [9.696, 9.199, 22.252], [6.017, 10.158, 18.412], [2.486, 5.072, 18.22], [1.09, 8.921, 18.015], [4.448, 6.529, 23.363], [2.691, 7.827, 23.733], [9.689, 2.578, 23.744], [7.943, 7.784, 21.773], [0.989, 7.752, 19.662], [4.517, 5.748, 18.264], [9.698, 5.389, 23.786], [4.446, 5.058, 21.973], [6.18, 1.121, 19.848], [9.697, 7.829, 23.723], [2.794, 10.142, 18.48], [4.444, 2.53, 21.783], [2.696, 9.195, 22.258], [2.648, 6.445, 19.791], [9.762, 3.802, 20.198], [0.818, 3.63, 18.059], [8.08, 3.542, 18.183], [4.428, 7.376, 19.676], [9.698, 0.134, 23.784], [6.197, 5.382, 23.786], [8.257, 6.154, 18.525], [6.173, 9.031, 20.15], [7.946, 2.141, 19.623], [2.692, 0.132, 23.787], [6.616, 5.122, 16.332], [7.946, 5.061, 21.971], [0.949, 7.783, 21.77], [6.194, 2.575, 23.737], [9.695, 3.946, 22.267], [6.218, 3.702, 20.169], [4.412, 8.808, 18.219], [9.653, 8.551, 20.086], [5.441, 1.855, 12.475], [1.561, 3.264, 11.687], [7.31, 0.984, 10.834], [1.149, 9.171, 14.497], [7.296, 8.692, 17.88], [5.448, 3.268, 17.932], [5.043, 3.878, 16.036], [10.297, 2.691, 16.287], [9.076, 9.255, 13.331], [5.5, 0.411, 13.817], [2.746, 10.106, 16.376], [2.377, 6.071, 16.518], [9.818, 3.515, 14.142], [1.2, 3.694, 13.54], [7.823, 5.816, 14.579], [6.256, 7.472, 16.256], [0.708, 9.889, 16.298]]}, "structure_after_r2SCAN": {"cell_angstrom": [10.5, 10.5, 29.0], "elements": "O Si O O O Si Si Si Si O O Si O O Si O O Si O O O Si O O O O O Si Si Si O O O O O Si O Si O Si O O O Si Si O O O Si Si O O Si O Si O O O O O O Si O O Si O O O O O O Si Hf O O Hf O Hf O Hf O O Hf O Hf O O O O O Hf Hf Hf O O Hf O O O Hf O Hf O Hf O O O O Hf Hf Hf Hf O Hf O O O Hf O O O O O Hf O Hf O O O O Hf O O O O Hf O O O O O Hf O O O O O O O O O Sn Ag Ag Sn O O O Sn Ag Ag Sn", "tags": "000101101000011110101101111000110100010111000001100111101000011001010111222211211122221111112221221122221111221112222112212122111112211121222211111111111111111111", "positions_angstrom": [[9.705, 2.914, 5.288], [5.353, 4.503, 6.698], [2.316, 9.972, 5.812], [8.037, 2.898, 12.523], [0.91, 6.389, 7.628], [9.83, 6.737, 11.733], [6.823, 9.975, 10.829], [0.956, 6.766, 6.029], [2.933, 8.844, 13.786], [6.154, 0.969, 7.894], [7.594, 1.298, 5.726], [10.492, 2.656, 8.438], [0.578, 3.699, 7.342], [7.612, 8.751, 10.119], [6.896, 2.32, 11.514], [0.268, 5.379, 11.639], [1.869, 7.336, 10.006], [9.18, 1.547, 6.064], [5.449, 10.036, 9.975], [6.654, 5.392, 6.319], [8.258, 1.861, 15.023], [1.654, 8.525, 11.035], [1.204, 1.643, 8.816], [9.589, 10.159, 15.849], [7.836, 0.779, 17.47], [3.909, 10.178, 13.895], [8.993, 6.892, 13.078], [7.882, 5.614, 7.324], [3.874, 9.891, 6.349], [2.011, 6.292, 8.814], [1.833, 9.958, 10.32], [6.417, 6.227, 9.993], [5.508, 2.968, 6.181], [3.636, 7.527, 14.462], [10.183, 0.298, 5.714], [0.75, 9.684, 6.278], [4.953, 0.424, 5.646], [7.702, 7.215, 9.614], [9.308, 1.839, 7.663], [3.234, 5.982, 14.834], [2.742, 8.49, 12.224], [6.355, 3.51, 10.544], [0.666, 5.363, 5.206], [6.073, 1.426, 6.328], [3.725, 6.947, 6.511], [9.153, 5.271, 6.48], [5.13, 4.514, 8.319], [1.926, 4.854, 9.539], [0.86, 4.253, 10.604], [10.303, 4.247, 6.021], [4.221, 5.457, 6.054], [10.166, 3.483, 9.794], [2.125, 0.366, 9.024], [2.057, 2.138, 14.55], [6.333, 4.679, 9.433], [3.804, 10.355, 7.913], [6.612, 9.624, 12.406], [2.442, 7.147, 5.575], [4.506, 8.368, 6.274], [0.769, 9.697, 7.911], [0.193, 8.203, 5.812], [8.178, 0.47, 15.902], [6.872, 10.148, 15.306], [7.91, 7.113, 7.975], [4.909, 0.551, 8.863], [4.567, 5.068, 14.612], [7.689, 4.542, 8.546], [3.591, 1.298, 9.532], [3.37, 6.848, 8.107], [0.188, 8.151, 11.645], [8.991, 6.599, 10.352], [9.08, 2.224, 13.584], [1.296, 6.326, 23.142], [1.287, 2.324, 21.574], [1.295, 4.849, 21.758], [4.794, 1.072, 23.155], [10.041, 1.098, 19.432], [3.324, 1.44, 15.849], [3.045, 5.175, 23.574], [1.294, 2.03, 19.385], [5.138, 1.901, 15.072], [9.884, 0.975, 13.105], [6.543, 3.735, 22.048], [6.545, -0.077, 23.581], [1.292, 1.068, 23.154], [8.291, 10.102, 21.76], [1.61, 0.939, 17.428], [3.025, 8.738, 19.925], [3.008, 0.953, 19.653], [3.488, 3.279, 16.748], [6.793, 4.81, 18.342], [4.825, 2.202, 19.345], [8.294, 6.324, 23.145], [4.79, 7.572, 21.567], [1.294, 10.104, 21.753], [10.012, 4.545, 18.292], [3.042, 2.365, 23.529], [8.289, 2.325, 21.569], [2.056, 5.394, 13.876], [8.154, 7.634, 19.387], [6.546, 7.615, 23.522], [8.293, 1.073, 23.153], [4.794, 10.1, 21.766], [3.044, 3.733, 22.053], [6.575, 6.305, 19.745], [4.676, 0.751, 17.755], [3.146, 3.495, 19.716], [0.895, 5.978, 18.37], [6.543, 8.987, 22.05], [10.043, 8.989, 22.039], [6.354, 9.976, 18.191], [2.805, 4.908, 18.04], [1.4, 8.757, 17.829], [4.794, 6.32, 23.15], [3.037, 7.618, 23.52], [10.036, 2.369, 23.531], [8.289, 7.575, 21.56], [1.326, 7.567, 19.459], [4.854, 5.574, 18.066], [10.045, 5.18, 23.572], [4.793, 4.848, 21.759], [6.496, 0.928, 19.641], [10.044, 7.62, 23.51], [3.134, 9.953, 18.274], [4.79, 2.321, 21.569], [3.042, 8.986, 22.045], [2.993, 6.269, 19.601], [10.106, 3.633, 19.983], [1.166, 3.458, 17.867], [8.424, 3.361, 17.96], [4.774, 7.193, 19.463], [10.045, -0.075, 23.57], [6.544, 5.173, 23.573], [8.608, 5.969, 18.347], [6.503, 8.842, 19.93], [8.258, 1.959, 19.401], [3.039, -0.077, 23.573], [6.905, 4.966, 16.182], [8.293, 4.852, 21.757], [1.296, 7.574, 21.556], [6.54, 2.366, 23.524], [10.042, 3.737, 22.054], [6.583, 3.504, 19.958], [4.752, 8.62, 17.984], [9.996, 8.363, 19.889], [5.66, 1.827, 12.428], [1.627, 3.213, 11.584], [7.458, 0.994, 10.711], [1.405, 9.059, 14.374], [7.642, 8.519, 17.669], [5.782, 3.094, 17.737], [5.316, 3.765, 15.878], [10.547, 2.45, 16.141], [9.262, 9.365, 13.189], [5.754, 0.358, 13.729], [3.034, 9.951, 16.195], [2.706, 5.945, 16.355], [10.026, 3.506, 14.092], [1.403, 3.621, 13.447], [8.005, 5.785, 14.52], [6.332, 7.395, 16.055], [0.981, 9.77, 16.157]]}, "run_times": ["melt and quench of 2 cells with the learned potential PET-MAD, 64 runs (162 atoms): 2,588 to 4,811 s each on 4 vCPUs (AMD EPYC, Intel Xeon).", "r²SCAN relaxation, 127 runs (162 atoms): 123 to 1,212 s each on 16 vCPUs (AMD EPYC, Intel Xeon).", "HSE06 single point, 3 runs (162 atoms): 427 to 565 s each on 16 vCPUs (AMD EPYC)."]}